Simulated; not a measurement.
{"formula": "Sr2Zn3InGa4", "space_group": "P-4m2", "property": "optical response and colour of a metal", "method": {"name": "r²SCAN", "program": "dft", "known_error": "In our tests on 21 metals, its reflectance near 633 nm missed the measured one by 4 percentage points in the median, but by 19 to 28 in copper, TiN and AuAl₂, and in an earlier test by 38 in VN."}, "notes": ["The spectrum is that of independent particles, without local fields or spin–orbit coupling. The free electrons' damping isn't calculated, but taken as 0.1 eV. The transitions between bands are smeared by 0.1 eV, and their lifetimes, which would smooth peaks and dips, are left out.", "A reflectance is a flat surface's at normal incidence, and the colour is that of its mirror reflection in daylight. They and ε are means over polarisations. The film is free-standing and has that mean ε, and the sunlight is AM1.5G. The sphere is far smaller than the wavelength, and a value for a range is a mean over photon energy.", "The lowest plasmon is taken as the first energy at which ε₁ rises through zero with an ε₂ under 2, or under 5 if that zero is sharp. The strongest peak of energy loss can lie far higher. Over 8 eV ε₁ often grazes zero, so the plasmon can be many eV wide, and another zero could have counted. Its energy hasn't been tested against measurement."], "structure": {"cell": {"a": 4.338, "c": 11.206}, "sites": [["Sr", "2g", 0, 0.5, 0.2582], ["Zn", "1a", 0, 0, 0], ["Zn", "2g", 0, 0.5, 0.6295], ["In", "1b", 0.5, 0.5, 0], ["Ga", "1c", 0.5, 0.5, 0.5], ["Ga", "1d", 0, 0, 0.5], ["Ga", "2g", 0, 0.5, 0.8537]], "relaxed_in": "r²SCAN", "starting_structure": "a calculated one from the Alexandria database"}, "values": {"unscreened_plasma_energy_of_free_electrons_eV": 5.42, "least_unscreened_plasma_energy_over_polarisations_eV": 4.44, "polarisation_of_plasmon_and_onset": "across c", "lowest_plasmon_eV": 12.16, "interband_onset_eV": null, "reflectance_percent": {"450 nm": 56, "550 nm": 57, "633 nm": 53, "650 nm": 54}, "permittivity_at_633_nm": {"ε1": 1.2, "ε2": 20}, "interband_ε2": {"0.5 eV": 37, "0.75 eV": 23, "1 eV": 15, "1.25 eV": 13, "1.5 eV": 20, "2 eV": 20, "3 eV": 18, "5 eV": 4.8}, "colour_CIELAB": {"L*": 79, "a*": -2, "b*": 0, "C*": 2}, "sunlight_absorbed_by_an_opaque_piece_percent": 39, "daylight_through_a_10_nm_film_percent": 21, "width_of_hyperbolic_range_eV": 0.0, "absorption_of_a_small_sphere_in_water_um2_per_um3": {"400 to 700 nm": 13, "700 to 1350 nm": 6.8}, "mean_interband_ε2_from_800_to_2500_nm": 19}, "ground_state": {"method": "r²SCAN", "program": "dft", "energy_above_hull_meV_per_atom": 22, "magnetic_order": "none"}, "notes_on_the_results": {"notes": ["The free electrons' plasma energy is 5.42 eV (5.8 across c and 4.4 along c). The plasmon is given for light polarised across c, where the crystal conducts best. That polarisation's ε₁ first rises through zero at 1.34 eV, but with an ε₂ of 21 that is too damped to count as a plasmon. The lowest zero that is sharp, or has little loss, is the plasmon at 12.16 eV.", "Up to 8 eV, the mean ε₂ of the transitions between bands has a local peak of 23 at 2.2 eV. For light polarised across c, the ε₂ of the transitions between bands is already over 1 at 0.3 eV, the lowest energy that is looked at, so no onset is given. A clear window, in which it stays under 1 just above the plasmon, is looked for only where the plasmon lies under 5 eV.", "At 633 nm, by axis, ε is −1.1 + 19i across c and 6.0 + 20i along c. Depending on the polarisation, it reflects 54% across c and 50% along c, a contrast of 4 points.", "Between 0.5 and 5 eV, a small sphere of it in water absorbs with its most prominent peak at 1.27 eV, where its cross-section for each volume is 10 μm² per μm³ and ε is −3.7 + 9.2i for the polarisation that absorbs most. By 5 eV that cross-section has risen further, to 96. The sphere's plasmon needs ε₁ near −3.5 and a small ε₂.", "From 2.11 eV to 2.66 eV, ε₁ is negative for one polarisation and positive for another, and that is the widest of several such stretches. But to count as hyperbolic it has to be larger in size than ε₂ in both, and no such range is 0.05 eV wide. Within that stretch it comes nearest at 2.20 eV, where ε is −4.3 + 23i across c and 3.5 + 21i along c."]}, "run_times": {"this_property": ["r²SCAN single point with independent-particle optics (10 atoms, 294 k-points, 147-point k-mesh for the optics, 133 bands, k·p interpolation between the k-points): 86 s on 4 vCPUs (AMD EPYC)."]}}